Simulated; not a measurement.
{"formula": "LaMg2Al", "space_group": "Cmcm", "property": "electric field gradients and quadrupole couplings", "method": {"name": "r²SCAN", "program": "dft", "known_error": "In our tests on 74 crystals, 83 quadrupole couplings of various elements lay typically 10% from the measured ones, and within 25% four times in five, though small ones can be far off."}, "notes": ["The gradients are for atoms at rest. Vzz is the tensor's principal value of largest size. A coupling is the size of eQVzz/h, for the isotope's tabulated quadrupole moment Q (Stone, IAEA, INDC(NDS)-0833, 2021)."], "caution": "Some of these results are doubtful; see the notes after them.", "values": {"sites": {"La": {"Vzz_1e21_V_per_m2": 7.98, "asymmetry": 0.78, "isotope": "139La", "quadrupole_coupling_size_MHz": 39.8, "highest_NQR_line_MHz": 7.96}, "Mg": {"Vzz_1e21_V_per_m2": -0.43, "asymmetry": 0.53, "isotope": "25Mg", "quadrupole_coupling_size_MHz": 2.05, "highest_NQR_line_MHz": 0.586}, "Al": {"Vzz_1e21_V_per_m2": 1.4, "asymmetry": 0.89, "Vzz_axis": "along c", "isotope": "27Al", "quadrupole_coupling_size_MHz": 4.95, "highest_NQR_line_MHz": 1.33}}}, "structure": {"cell": {"a": 4.855, "b": 11.345, "c": 7.377}, "sites": [["La", "4c", 0, 0.0863, 0.25], ["Mg", "8f", 0, 0.3666, 0.0532], ["Al", "4c", 0, 0.7985, 0.25]], "relaxed_in": "r²SCAN", "starting_structure": "a calculated one from the Alexandria database"}, "ground_state": {"method": "r²SCAN", "program": "dft", "energy_above_hull_meV_per_atom": 43, "magnetic_order": "none"}, "notes_on_the_results": {"notes": ["By Löwdin's projections, Al's p orbital along the axis of Vzz holds 1.05 electrons, and the two across it 1.12 each on average. These counts move charge from anions to cations, so they compare only between sites with like neighbours, and to about 0.03 electron. In our tests an imbalance of under 0.2 electron followed the gradient poorly.", "At La and Mg, a coarser mesh of k-points may change the gradient by up to a quarter, or by 0.04 × 10²¹ V/m² where it is small.", "Where the asymmetry is near 1, Vzz's sign and axis say little."]}, "run_times": {"this_property": ["r²SCAN single point with electric field gradients, 2 runs (8 atoms): 10 s (960 k-points) and 17 s (2,160 k-points) on 16 vCPUs (AMD EPYC).", "r²SCAN single point (8 atoms, 480 k-points): 24 s on 4 vCPUs (AMD EPYC).", "Together these used 8.8 vCPU-minutes."]}}